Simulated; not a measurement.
{"formula": "Ca3GaGe2", "space_group": "Pnma", "property": "electric field gradients and quadrupole couplings", "method": {"name": "r²SCAN", "program": "dft", "known_error": "In our tests on 74 crystals, 83 quadrupole couplings of various elements lay typically 10% from the measured ones, and within 25% four times in five, though small ones can be far off."}, "notes": ["The gradients are for atoms at rest. Vzz is the tensor's principal value of largest size. A coupling is the size of eQVzz/h, for the isotope's tabulated quadrupole moment Q (Stone, IAEA, INDC(NDS)-0833, 2021). A site's number counts its element's sites in the structure's order."], "values": {"sites": {"Ca1": {"Vzz_1e21_V_per_m2": -0.74, "asymmetry": 0.2, "isotope": "43Ca", "quadrupole_coupling_size_MHz": 0.728, "highest_NQR_line_MHz": 0.155}, "Ca2": {"Vzz_1e21_V_per_m2": 1.42, "asymmetry": 0.36, "isotope": "43Ca", "quadrupole_coupling_size_MHz": 1.4, "highest_NQR_line_MHz": 0.297}, "Ca3": {"Vzz_1e21_V_per_m2": 2.1, "asymmetry": 0.35, "isotope": "43Ca", "quadrupole_coupling_size_MHz": 2.08, "highest_NQR_line_MHz": 0.439}, "Ga": {"Vzz_1e21_V_per_m2": 1.5, "asymmetry": 0.47, "Vzz_axis": "at 69° to its shortest bond (to Ge)", "isotope": "69Ga", "quadrupole_coupling_size_MHz": 6.21, "highest_NQR_line_MHz": 3.22}, "Ge1": {"Vzz_1e21_V_per_m2": -9.65, "asymmetry": 0.64, "isotope": "73Ge", "quadrupole_coupling_size_MHz": 45.7, "highest_NQR_line_MHz": 7.36}, "Ge2": {"Vzz_1e21_V_per_m2": 7.15, "asymmetry": 0.76, "isotope": "73Ge", "quadrupole_coupling_size_MHz": 33.9, "highest_NQR_line_MHz": 5.37}}}, "structure": {"cell": {"a": 11.795, "b": 4.255, "c": 12.236}, "sites": [["Ca", "4c", 0.0681, 0.25, 0.1144], ["Ca", "4c", 0.1947, 0.25, 0.8054], ["Ca", "4c", 0.3742, 0.25, 0.0542], ["Ga", "4c", 0.1398, 0.25, 0.3541], ["Ge", "4c", 0.3053, 0.25, 0.4877], ["Ge", "4c", 0.4728, 0.25, 0.8166]], "relaxed_in": "r²SCAN", "starting_structure": "a calculated one from the Alexandria database"}, "ground_state": {"method": "r²SCAN", "program": "dft", "energy_above_hull_meV_per_atom": 62, "magnetic_order": "none"}, "notes_on_the_results": {"notes": ["By Löwdin's projections, Ga's p orbital along the axis of Vzz holds 0.89 electrons, and the two across it 0.76 each on average. These counts move charge from anions to cations, so they compare only between sites with like neighbours, and to about 0.03 electron. In our tests an imbalance of under 0.2 electron followed the gradient poorly.", "At Ca1, Ca2, Ca3, Ge1 and Ge2, a coarser mesh of k-points may change the gradient by up to a quarter, or by 0.04 × 10²¹ V/m² where it is small."]}, "run_times": {"this_property": ["r²SCAN single point with electric field gradients, 2 runs (24 atoms): 39 s (320 k-points) and 42 s (144 k-points) on 16 vCPUs (Intel Xeon).", "r²SCAN single point (24 atoms, 144 k-points, spin-polarised): 2.3 min on 16 vCPUs (Intel Xeon).", "Together these used 59 vCPU-minutes."]}}